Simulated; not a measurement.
{"formula": "VPd4Au3", "space_group": "I4/mmm", "property": "magnetic moments under pressure", "method": {"name": "r²SCAN, from cells of slightly less and more volume with the shape and atoms relaxed, at 0 K", "program": "dft", "known_error": "In our tests of r²SCAN on three strongly magnetic metals, the net moment's fall with pressure was within 12% of the measured one in two of them, but three times too small in YFe₂, and in 29 crystals whose d ln m/d ln V was 1 or more, another meta-GGA found no magnetic order in half, and typically differed by a factor of two in the rest."}, "notes": ["The values leave out spin–orbit coupling.", "The remaining notes are on the crystal's structure and ground state.", "r²SCAN can give a metal moments that are too large, or that the real one lacks, and can choose the wrong order."], "caution": "The crystal's structure or ground state is in some doubt; see the notes after the results.", "structure": {"cell": {"a": 4.045, "c": 15.428}, "sites": [["V", "2a", 0, 0, 0], ["Pd", "8g", 0, 0.5, 0.1197], ["Au", "2b", 0, 0, 0.5], ["Au", "4e", 0, 0, 0.2515]], "relaxed_in": "r²SCAN", "starting_structure": "a guess, made by putting other elements into another crystal's structure, and relaxing or resizing it with learned potentials"}, "values": {"log_moment_slope_with_log_volume": 1.27, "hydrostatic_bulk_modulus_GPa": 166}, "ground_state": {"method": "r²SCAN", "program": "dft", "energy_above_hull_meV_per_atom": 5, "magnetic_order": "antiferromagnetic", "kind_of_order_is_decided_in_this_method": false}, "notes_on_the_results": {"notes": ["With 2% less and more volume (steps of 0.02 in ln V), and the shape and atoms relaxed, in the same magnetic order, the pressure changes by +3.51 and −3.14 GPa, which is a bulk modulus of 166 GPa. Each 1% of volume changes a by 0.37% and c by 0.26%.", "The integral of the spin density's size, which is 0.29 μB per atom, changes by −2.60% when squeezed and by +2.47% when stretched, so d ln m/d ln V is 1.27.", "The remaining notes are on the crystal's structure and ground state.", "The magnetic order is undecided, since the lowest states are too close to rank with confidence."]}, "run_times": {"this_property": ["r²SCAN relaxation in a fixed cell, 7 runs (16 atoms, 392 k-points, spin-polarised): from 90 s (2 steps) to 2.6 min (4 steps) on 16 vCPUs (AMD EPYC), summing to 13 min."]}}